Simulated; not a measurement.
{"formula": "HfAu6Zn5", "space_group": "P2/m", "property": "plasma frequency and Fermi velocity", "method": {"name": "r²SCAN", "program": "The DFT code and BoltzTraP2 26.3.1", "known_error": "In our tests on 28 metals, its plasma frequencies missed the measured ones by 13% in the median and were mostly too high, most of all in the magnets Fe and FeSn, at 1.7 and 2.6 times the measured."}, "notes": ["BoltzTraP2 interpolated the bands from 2183 irreducible k-points. The sums over the Fermi surface are at 300 K, without spin–orbit coupling. The plasma frequency is Drude's, unscreened. All electrons are taken to have one mean free path λ, which isn't calculated. Correlations that make electrons heavier are left out."], "structure": {"cell": {"a": 4.538, "b": 6.413, "c": 7.1, "beta": 108.14}, "sites": [["Hf", "1a", 0, 0, 0], ["Au", "2j", 0.5, 0.2615, 0], ["Au", "4o", 0.1717, 0.2531, 0.3441], ["Zn", "1b", 0, 0.5, 0], ["Zn", "2m", 0.3377, 0, 0.6738], ["Zn", "2n", 0.3364, 0.5, 0.6724]], "relaxed_in": "r²SCAN", "starting_structure": "a calculated one from the Alexandria database"}, "values": {"plasma_frequency_eV": 5.48, "rms_fermi_velocity_1e5_m_per_s": 8.54, "resistivity_times_mean_free_path_1e-16_ohm_m2": 14.7, "lowest_plasma_frequency_eV": 4.29, "highest_plasma_frequency_eV": 6.03, "resistivity_times_mean_free_path_along_best_axis_1e-16_ohm_m2": 12.0, "resistivity_times_mean_free_path_along_worst_axis_1e-16_ohm_m2": 24.3}, "ground_state": {"method": "r²SCAN", "program": "dft", "energy_above_hull_meV_per_atom": 44, "magnetic_order": "none"}, "notes_on_the_results": {"notes": ["The plasma frequency is 6.03 eV along a, 5.96 along b and 4.29 normal to the ab plane, with a root mean square of 5.48. On their own k-mesh, these sums have 0.26 states per eV and atom at the Fermi level.", "The resistivity times λ is 12.0 × 10⁻¹⁶ Ω m² along a, 12.6 along b and 24.3 normal to the ab plane, with a harmonic mean of 14.7.", "The remaining notes are on the crystal's structure and ground state.", "The crystal's structure is within 0.1 Å of space group Cmmm."]}, "run_times": {"this_property": ["r²SCAN single point with band energies, 9 runs (12 atoms, 216 k-points): from 10 s (bands at 108 k-points) to 59 s (bands at 728 k-points) on 16 vCPUs, summing to 4.3 min.", "BoltzTraP2, band interpolation and Boltzmann transport, 4 runs (12 atoms): from 10 s (6 bands, 108 irreducible k-points) to 46 s (7 bands, 2,183 irreducible k-points) on 4 vCPUs (AMD EPYC), summing to 86 s.", "Together these used 75 vCPU-minutes."]}}